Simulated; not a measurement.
{"formula": "Ni3Se4O10Cl2", "space_group": "C2/m", "property": "relaxed structure and formation energy", "method": {"name": "r²SCAN+U (U = 2.4 eV on Ni)", "program": "dft", "known_error": "On oxides and halides with a U in our tests, it missed measured formation enthalpies by 0.03 eV per atom and volumes by 1% on average. Its competing phases and elements may have used one too. Put on one zero, their energies agreed within 0.13 meV per atom in nine of ten, but about one magnetic run in fifty ended in another state."}, "notes": ["A learned potential took the relaxation's first steps, and DFT finished it. No distortion of lower symmetry was looked for, except any that an order of spins or orbitals brings, so the crystal may be unstable against one.", "The hull is built from a list of measured and predicted phases of these elements, in the same method. Most of those were relaxed by a learned potential and then loosely by DFT, which in a few left the potential's cell as it was.", "The energies of the metals with a U, and of O₂, F₂ and Cl₂, each have a shift that is fitted to measured formation enthalpies.", "A label such as Ni1 counts that element's sites, in the structure's order.", "The formation energy is relative to Ni's fitted energy, trigonal Se, Cl₂'s fitted energy and O₂'s fitted energy.", "Our list of phases has no other structure of this formula, so none was compared.", "In our tests on oxides of divalent Mn or Ni, the gap in r²SCAN with a U was mostly too narrow, by up to 1.8 eV.", "r²SCAN+U can choose the wrong magnetic order, or give one to a crystal that really has none."], "values": {"formation_energy_eV_per_atom": -1.008, "energy_above_hull_meV_per_atom": 0, "band_gap_eV": 3.49, "gap_is_direct": false, "least_direct_gap_eV": 3.62, "density_g_per_cm3": 4.32, "volume_Å3_per_atom": 14.62, "magnetic_order": "ferrimagnetic", "kind_of_order_is_decided_in_this_method": true, "net_moment_μB_per_formula_unit": 2.0, "dimensions_of_bonding": 3, "is_polar": false, "nearest_neighbours_Å": {"Se–O": 1.66, "Ni–O": 2.03, "Ni–Cl": 2.37}, "neighbours": {"Ni1": "4 O at 2.09 Å and 2 Cl at 2.37 Å [NiO₄Cl₂ octahedron, angles 83 to 97°]", "Ni2": "4 O (2 at 2.03 and 2 at 2.09 Å) and 2 Cl at 2.46 Å [NiO₄Cl₂ octahedron, angles 81 to 98°]", "Se": "3 O (1 at 1.66, 1 at 1.69 and 1 at 1.80 Å) [SeO₃ trigonal pyramid]", "Cl": "3 Ni (1 at 2.37 and 2 at 2.46 Å)", "O1": "2 Se at 1.80 Å (135° apart)", "O2": "1 Se at 1.69 Å and 2 Ni at 2.09 Å", "O3": "1 Se at 1.66 Å and 1 Ni at 2.03 Å (Se–O–Ni 130°)"}, "shortest_distances_of_other_pairs_Å": {"Ni–Ni": 3.38}, "lowest_mixture_of_other_formulas": [{"formula": "NiSe2O5", "space_group": "Pbcn", "share_of_atoms": 0.842, "formation_energy_eV_per_atom": -0.997, "structure_is_from": "Alexandria"}, {"formula": "NiCl2", "space_group": "R-3m", "share_of_atoms": 0.158, "formation_energy_eV_per_atom": -1.044, "structure_is_from": "the Materials Project"}], "energy_above_that_mixture_meV_per_atom": -3}, "structure": {"cell": {"a": 7.263, "b": 13.847, "c": 5.771, "beta": 106.79}, "sites": [["Ni", "2a", 0, 0, 0], ["Ni", "4h", 0, 0.1272, 0.5], ["Se", "8j", 0.1517, 0.338, 0.7769], ["Cl", "4i", 0.2031, 0, 0.7438], ["O", "4h", 0, 0.3879, 0.5], ["O", "8j", 0.1405, 0.1095, 0.2345], ["O", "8j", 0.1854, 0.2236, 0.7109]], "relaxed_in": "r²SCAN+U (U = 2.4 eV on Ni)", "before_relaxation": {"source": "a calculated one from the Materials Project", "space_group": "C2/m", "cell": {"a": 7.235, "b": 13.787, "c": 5.732, "beta": 106.53}, "sites": [["Ni", "2a", 0, 0, 0], ["Ni", "4h", 0, 0.1266, 0.5], ["Se", "8j", 0.1511, 0.3381, 0.779], ["Cl", "4i", 0.202, 0, 0.7421], ["O", "4h", 0, 0.388, 0.5], ["O", "8j", 0.1394, 0.1092, 0.2338], ["O", "8j", 0.1852, 0.2226, 0.7116]]}}, "notes_on_the_results": {"notes": ["Through its 2 Cl and 4 O, Ni1 shares edges with 4 Ni, and corners with 4 Se. Through its 2 Cl and 4 O, Ni2 shares edges with 3 Ni, and corners with 4 Se. Through its 3 O, Se shares corners with 3 Ni and 1 Se (Se–O–Se 135°).", "The relaxed crystal is itself among the listed phases, one from the Materials Project, and the Materials Project or the COD lists a sample in its space group.", "Occupations of the d shells' natural orbitals, out of 1 for each spin, with U = 2.4 eV on Ni: Ni1, majority 1.00 × 4, 0.99 and minority 1.00 × 3, 0.15, 0.13; Ni2, majority 1.00 × 3, 0.99 × 2 and minority 1.00 × 3, 0.14, 0.13.", "The band gap runs from the top of the valence bands at a point near k = (0.48, 0, −0.16) in the majority spin to the bottom of the conduction bands at a point near k = (0.25, 0.14, −0.39) in the other. The least direct gap within one spin lies at a point near k = (0.48, 0, −0.16). Here k is in the reciprocal axes of the conventional cell."]}, "run_times": {"relaxation_and_ground_state": ["r²SCAN+U single point, 9 runs (19 atoms): from 19 s (36 k-points, light settings) to 42 s (150 k-points, spin-polarised) on 4 vCPUs, summing to 4.2 min.", "r²SCAN+U single point, 12 runs (38 atoms, spin-polarised): from 11 s (18 k-points, light settings) to 63 s (75 k-points) on 16 vCPUs (AMD EPYC), summing to 3.9 min.", "r²SCAN+U relaxation (19 atoms, 36 k-points, spin-polarised, 7 steps): 23 s on 16 vCPUs (AMD EPYC).", "r²SCAN+U single point with band energies, 2 runs (19 atoms, 150 k-points, spin-polarised): 18 s (bands at 68 k-points) and 32 s (bands at 64 k-points) on 16 vCPUs (AMD EPYC).", "r²SCAN+U single point with band energies (19 atoms, 150 k-points, bands at 60 k-points, spin-polarised): 4 s on one H100 GPU.", "Together these used 98 vCPU-minutes and 4 s of an H100."]}}